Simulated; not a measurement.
{"formula": "SrAsSe2F", "space_group": "P4/nmm", "property": "refractive index and optical absorption", "method": {"name": "r²SCAN+rVV10 by independent particles, moved to HSE06's gap, without excitons, local fields, phonons or spin–orbit coupling", "program": "dft", "known_error": "In our tests on 54 crystals with direct gaps over 1.2 eV, it missed the refractive index measured below the gap by 3% on average, while Abbe numbers were about a quarter too high, and absorption near the edge was often only half the measured."}, "notes": ["Local fields would lower the index and the absorption most for light polarised perpendicular to its layers. In our tests on four layered semiconductors, that index less the one within the layers was 0.2 to 0.6 too high, so a large birefringence may be half the real one, and a small one many times too small or of the wrong sign.", "Coordinates of k are in the reciprocal axes of the conventional cell."], "caution": "Some of these results are doubtful; see the notes after them.", "values": {"refractive_index_at_long_wavelengths": 6.07, "electronic_permittivity": 42.0, "refractive_index_at_589_nm": 1.74, "refractive_index_at_589_nm_by_polarisation": {"across c": 1.2, "along c": 2.83}, "birefringence_at_long_wavelengths": 4.788, "birefringence_at_589_nm": 1.625, "abbe_number": null, "onset_of_direct_absorption_at_1_per_μm_eV": 0.51, "onset_above_band_gap_eV": 0.0, "onset_of_direct_absorption_at_10_per_μm_eV": 0.66, "direct_absorption_at_589_nm_per_μm": 65, "efficiency_of_an_ideal_solar_cell_0.5_μm_thick_by_direct_absorption_percent": 15.2}, "structure": {"origin_choice": 2, "cell": {"a": 3.935, "c": 14.116}, "sites": [["Sr", "2c", 0.25, 0.25, 0.1041], ["As", "2c", 0.25, 0.25, 0.6311], ["Se", "2c", 0.25, 0.25, 0.3962], ["Se", "2c", 0.25, 0.25, 0.7973], ["F", "2a", 0.75, 0.25, 0]], "relaxed_in": "r²SCAN+rVV10", "starting_structure": "a calculated one from the Alexandria database"}, "ground_state": {"method": "r²SCAN+rVV10", "program": "dft", "energy_above_hull_meV_per_atom": 58, "magnetic_order": "none"}, "notes_on_the_results": {"notes": ["Every transition is moved up by 0.16 eV, which makes the least direct gap 0.51 eV, as in HSE06. That is also its band gap.", "The transition across r²SCAN+rVV10's least direct gap, at a point near k = (0.48, 0, 0.01), is allowed: its Kane energy 2|p|²/m is 2.15 eV, as a mean over polarisations (3.2 across c and 0.00 along c). Another strong transition lies only 0.03 eV higher, and isn't counted.", "Some polarisation reaches 1 per μm at 0.51 eV, and at 0.93 eV all of them do, a spread of 0.43 eV. By axis, it is first reached at 0.51 eV across c and 0.93 eV along c.", "Up to 8 eV, the mean ε₂, smoothed by 0.1 eV, has peaks of 103 at 1.0 eV, 11 at 4.5 eV and 6.6 at 7.6 eV.", "Light of 589 nm lies above the direct gap, so the index there is the real part of a complex one, which we haven't tested and which can change fast with the wavelength. The mean index doesn't rise from 656 nm to 486, where it is 2.10 and 1.45, so it has no Abbe number.", "The mean indices, the absorption, its onsets and the efficiency are from n and k averaged over the three principal polarisations, whose permittivities are the eigenvalues of the complex tensor. The electronic permittivity is the mean of those eigenvalues in the static limit, and so needn't be the mean index squared. At 589 nm the three polarisations have indices of 1.20, 1.20 and 2.83, and coefficients 4πk/λ of 93, 93 and 7.5 per μm. Where the polarisations differ much, a real film or powder can be far from their mean, depending on its grains' size and orientation. For the first and second polarisations, ε₁ is negative, and a flat face would reflect 80% of the light, so the coefficient says how fast light dies away inside the crystal, and not how much of a beam is absorbed. Strong transitions at lower photon energies push at least one polarisation's ε₁ near or below zero there. Local fields and those transitions' lifetimes would move and weaken that resonance, so the values at this wavelength are only rough.", "Sunlight (AM1.5G) offers 66.6 mA/cm² above the band gap of 0.51 eV, of which a film 500 nm thick on a mirror, with no reflection at its front, absorbs 66.5. With only the radiative loss of a perfect absorber with that gap, a film's efficiency would be 15.2%.", "Spin–orbit coupling, which is left out, narrows the band gap by 0.09 eV, and may move the onsets by as much.", "The onsets share the error of HSE06's gap. In our tests on 27 semiconductors to which it gave under 1 eV, HSE06 missed the measured gap by 0.2 eV on average.", "The remaining notes are on the crystal's structure and ground state.", "In r²SCAN+rVV10, a gap as narrow as this crystal's is often half the real one, or less."]}, "run_times": {"this_property": ["HSE06 single point with band energies (10 atoms, 98 k-points, bands at 7 k-points): 35 s on 16 vCPUs (AMD EPYC).", "r²SCAN+rVV10 single point with independent-particle optics (10 atoms, 243 k-points, 116 bands, k·p interpolation between the k-points): 57 s on 4 vCPUs (AMD EPYC).", "r²SCAN+rVV10 single point with independent-particle optics (10 atoms, 243 k-points, 1 k-point for the optics, 23 empty bands): 25 s on 4 vCPUs (AMD EPYC).", "Together these used 15 vCPU-minutes."]}}